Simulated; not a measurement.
{"formula": "Y2AuSn", "space_group": "Amm2", "property": "core-level binding energy in X-ray photoemission", "of": {"line": "Au 4f7/2"}, "method": {"name": "HSE06 without the valence electrons' spin–orbit coupling, with a core electron lifted to the Fermi level on one atom in a supercell of 48 atoms, and the valence electrons relaxed (ΔSCF)", "program": "dft", "known_error": "In our tests without moments, this calculation in HSE06 put 15 measured lines of elements past Ti too low by 0.4 to 2.8 eV, so only differences between one element's crystals should be set against measurements."}, "notes": ["The energies are the calculation's own, with no measured line to set their scale. In the supercell, the DFT code's search for a lower state of the electrons was off. Satellites, vibrations and surfaces are left out."], "structure": {"cell": {"a": 4.394, "b": 4.221, "c": 11.234}, "sites": [["Y", "2a", 0, 0, 0], ["Y", "2b", 0.5, 0, 0.2804], ["Au", "2a", 0, 0, 0.7341], ["Sn", "2b", 0.5, 0, 0.562]], "relaxed_in": "r²SCAN", "starting_structure": "a calculated one from the Open Quantum Materials Database"}, "values": {"binding_energy_from_the_fermi_level_eV": 83.72, "counted_from": "the Fermi level"}, "ground_state": {"method": "r²SCAN", "program": "dft", "energy_above_hull_meV_per_atom": 17, "magnetic_order": "none"}, "notes_on_the_results": {"notes": ["The same calculation in plain r²SCAN gives 84.82 eV. Part of that difference is the core's own, and alike in all of the element's crystals."]}, "run_times": {"this_property": ["HSE06 single point (4 atoms, 324 k-points): 37 s on 16 vCPUs (AMD EPYC).", "HSE06 ΔSCF core-level binding energy from a ground state and a spin-polarised core-hole run (48 atoms, 3×3×3 k-mesh): 1.7 h on 32 vCPUs (Intel Xeon).", "r²SCAN single point (4 atoms, 324 k-points): 11 s on 4 vCPUs (AMD EPYC).", "r²SCAN ΔSCF core-level binding energy from a ground state and a spin-polarised core-hole run (48 atoms, 3×3×3 k-mesh): 4.7 min on 16 vCPUs (AMD EPYC).", "Together these used 56 vCPU-hours."]}}